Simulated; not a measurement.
{"formula": "ZnCO3", "space_group": "R-3c", "property": "point defect", "of": {"defect": "interstitial O"}, "method": {"name": "DD-RSH-CAM supercell at one k-point, with the atoms held where r²SCAN left them after a search in PBEsol, and corrected for its size", "program": "VASP 6.6.1, with our DFT code for the band gap and the permittivities, and pydefect 0.10.1 for the correction", "known_error": "This sort of defect wasn't checked systematically, but donors' levels deeper than 0.1 eV were 0.4 eV from measured ones on average, and anion vacancies' 0.2 eV."}, "notes": ["Charges from +2 to −2 were calculated, in a supercell of 110 atoms whose images lie 10.3 Å apart. There, at one mean-value k-point, away from Γ, VASP relaxed 16 defect structures with PBEsol, and then, with r²SCAN, the best at each charge that the defect held. A relaxation stops, often at its first step in the second functional, once it is predicted to gain under 4 meV more in the first or 8 meV in the second, and that gain is counted. One that runs out of steps may have up to 50 meV left. The size correction (after Kumagai and Oba) uses a static permittivity of 8.9 to 10.1 by axis.", "Each charge's spin was chosen at a k-point that splits degenerate levels, and in PBEsol unless another came close there, so a higher one may be the true one. Only its likeliest places were calculated, so a lower one may have been missed. Only the nearest neighbours are listed, so longer bonds may be left out.", "The remaining notes are on the crystal's structure and ground state.", "The gap in r²SCAN is typically 20 to 30% too narrow, by our tests."], "caution": "Some of these results are doubtful; see the notes after them.", "values": {"host_band_gap_eV": 8.2, "stable_charges": [2, 1, 0, -1, -2], "transition_levels": [{"charges": "+2/+1", "above_valence_band_eV": 1.26, "below_conduction_band_eV": 6.94}, {"charges": "+1/0", "above_valence_band_eV": 1.61, "below_conduction_band_eV": 6.59}, {"charges": "0/-1", "above_valence_band_eV": 4.38, "below_conduction_band_eV": 3.82}, {"charges": "-1/-2", "above_valence_band_eV": 4.4, "below_conduction_band_eV": 3.8}]}, "structure": {"cell": {"a": 4.65, "c": 14.959}, "sites": [["Zn", "6b", 0, 0, 0], ["C", "6a", 0, 0, 0.25], ["O", "18e", 0.2763, 0, 0.25]], "relaxed_in": "r²SCAN", "starting_structure": "a measured one from the Crystallography Open Database"}, "ground_state": {"method": "r²SCAN", "program": "our DFT code", "energy_above_hull_meV_per_atom": 0, "magnetic_order": "none"}, "notes_on_the_results": {"notes": ["VASP then ran DD-RSH-CAM on five of the defect's structures and on the perfect cell, with the atoms held. Those are the states that were stable in r²SCAN or might become so, and the hybrid hasn't tested any other charge. The valence-band top is the perfect cell's highest level, moved by r²SCAN's step from its k-point to the true top, and the gap of 8.2 eV is DD-RSH-CAM's by our DFT code. DD-RSH-CAM's share of exact exchange falls from 100% at short range to 31% at long range, which is the inverse of the crystal's electronic permittivity, and is half way between at 0.3 Å.", "As the Fermi level rises through the gap, the defect's charge goes from +2 to +1, then 0, then −1, then −2. (+2/+1) lies 1.26 eV above the valence-band top and 6.94 eV below the conduction-band bottom. (+1/0) lies 1.61 eV above the valence-band top and 6.59 eV below the conduction-band bottom. (0/−1) lies 4.38 eV above the valence-band top and 3.82 eV below the conduction-band bottom. (−1/−2) lies 4.40 eV above the valence-band top and 3.80 eV below the conduction-band bottom.", "Counting from the valence-band top, the study from r²SCAN's energies, in HSE06's gap of 5.8 eV, has (+1/0) at 0.69 eV; (0/−1) at 2.64 eV; (−1/−2) at 2.84 eV. That puts (+1/0) 5.13 eV, (0/−1) 3.19 eV and (−1/−2) 2.99 eV below HSE06's conduction-band bottom.", "At a charge of −2, it has 1 C at 1.36 Å and 2 Zn at 1.97 to 2.11 Å, and one O atom has moved 0.8 Å away from it. At a charge of −1, with one unpaired electron and 90% of the atoms' spin on two O, it has 1 C at 1.37 Å and 1 Zn at 1.97 Å, and one O atom has moved 1.0 Å away from it. At a charge of 0, it has 1 O at 1.42 Å. At a charge of +1, with one unpaired electron and 60% of the atoms' spin on one O, it has 1 O at 1.37 Å. At a charge of +2, it has 2 O at 1.45 Å.", "At a charge of +1, DD-RSH-CAM leaves a force of 3.6 eV/Å, net of any in the perfect cell, on an atom, so that state might gain up to some tenths of an eV by relaxing.", "The charge −1 is stable by only 0.01 eV, which is within this method's error, so it may not be stable at all. In the study in r²SCAN, the last hole at a charge of +2 is bound hardly more deeply, if at all, than one that traps itself in the perfect crystal, which gains 0.37 eV with its self-interaction avoided. So it may belong or pass to the host, and that charge may not be stable. In our tests on nine oxides of Zn, Cd or main-group metals, DD-RSH-CAM's gap was always wider than the measured one, by 0.7 eV on average. So this gap may be too wide, and levels may lie nearer one edge or both than is given.", "The remaining notes are on the crystal's structure and ground state.", "Learned potentials relaxed some other structures of this formula and put them higher, and DFT didn't calculate them, so one may still be lower."]}, "run_times": {"this_property": ["Our DFT code, r²SCAN DFPT permittivity and Born charges with their ground state (10 atoms, 100 k-points, further k-points of its own for the field's response): 10 s on 4 vCPUs (AMD EPYC).", "Our DFT code, RPA@r²SCAN dielectric matrix at one q-point with its ground state (10 atoms, 9 k-points, 838 empty bands, 150 eV screening cutoff): 10 s on 4 vCPUs (AMD EPYC).", "Our DFT code, DD-RSH-CAM single point (10 atoms, 4×4×4 k-mesh): 12 s on 16 vCPUs (AMD EPYC).", "Our DFT code, DD-RSH-CAM's screened stand-in single point with band energies (10 atoms, 4×4×4 k-mesh, bands at 2 k-points): 19 s on 16 vCPUs (AMD EPYC).", "Our DFT code, r²SCAN single point (10 atoms, 100 k-points): 6 s on 4 vCPUs (AMD EPYC).", "Our DFT code, HSE06 single point with band energies (10 atoms, 4×4×4 k-mesh, bands at 2 k-points): 12 s on 16 vCPUs (AMD EPYC).", "Our DFT code, r²SCAN single point with band energies (10 atoms, 200 k-points, bands at 4 k-points): 6 s on 4 vCPUs (AMD EPYC).", "Our DFT code, r²SCAN DFPT Γ-point phonons, permittivity and Born charges with their ground state (10 atoms, 100 k-points, further k-points of its own for the field's response): 12 s on 16 vCPUs (AMD EPYC).", "pydefect, finite-size charge corrections, 19 runs: 2 to 3 s each on 4 vCPUs, summing to 43 s.", "Its runs, timed or not, include those on the perfect crystal, and the semilocal search for the defect's structures."]}}